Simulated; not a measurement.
{"formula": "Ti4C3N", "space_group": "Pm-3m", "property": "barrier to an atom's migration", "of": {"atom": "N", "mechanism": "vacancy", "path": "the easiest"}, "method": {"name": "a search for hops in the learned potential PET-MAD, which gave no path to be calculated in r²SCAN", "program": "UPET 0.3.1 and ASE 3.30", "known_error": "Nonmetals' vacancies in metals weren't tested against measurements, but plain r²SCAN missed 15 measured barriers of other vacancies by 0.12 eV on average."}, "notes": ["Every barrier, place, length and energy here, but the perfect crystal's, comes from structures that the learned potential relaxed and DFT didn't.", "Within one search, any second potential only recalculates the energies, with no atom moved, and its figures aren't given here."], "values": {"barrier_eV": null}, "structure": {"cell": {"a": 4.301}, "sites": [["Ti", "1a", 0, 0, 0], ["Ti", "3c", 0, 0.5, 0.5], ["C", "3d", 0.5, 0, 0], ["N", "1b", 0.5, 0.5, 0.5]], "relaxed_in": "r²SCAN", "starting_structure": "an ordered model of a disordered alloy, made by putting other elements into a structure from the Materials Project or the Crystallography Open Database and relaxing it with the learned potential PET-OMat"}, "ground_state": {"method": "r²SCAN", "program": "dft", "energy_above_hull_meV_per_atom": 0, "magnetic_order": "none"}, "notes_on_the_results": {"notes": ["No barrier is given, since the search in the learned potential found no path through the crystal among the hops of up to 6.1 Å that it screened. It dropped 2 of those, for lying over about 5 eV halfway or for sliding to another resting place. Longer hops weren't tried.", "The search ran in the learned potential PET-MAD, in a supercell of 64 atoms that repeats every 8.6 Å, with the crystal's lattice held."]}, "run_times": {"this_property": ["The learned potential PET-MAD, relaxations and nudged elastic bands for a vacancy's hops (63 atoms, minima and saddles relaxed again with 255 atoms): 66 s on 16 vCPUs (AMD EPYC)."]}}